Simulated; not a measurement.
{"formula": "AlAs", "space_group": "F-43m", "property": "band gap under pressure", "method": {"name": "r²SCAN, from cells of slightly less and more volume with the shape and atoms relaxed, at 0 K", "program": "dft", "known_error": "In our tests of r²SCAN on nine mostly stiff crystals without moments, the gap's dE/d ln V was on average 1.0 eV from the measured one and its dE/dP 7 meV per GPa, though a soft crystal's error per GPa can be many times that."}, "notes": ["The remaining notes are on the crystal's structure and ground state.", "The gap in r²SCAN is typically 20 to 30% too narrow, by our tests."], "values": {"gap_slope_with_pressure_meV_per_GPa": -19.5, "gap_slope_with_log_volume_eV": 1.48, "least_direct_gap_slope_with_log_volume_eV": -8.55, "hydrostatic_bulk_modulus_GPa": 75.9}, "measured": ["The measured bulk modulus is 74 ± 4 GPa, by x-ray diffraction under pressure (Greene et al., Physical Review Letters, 1994).", "Crystals usually soften as they warm, so a modulus that is measured at room temperature tends to lie below the true one at 0 K.", "Measured: bulk modulus 77 GPa (zincblende)."], "structure": {"cell": {"a": 5.678}, "sites": [["Al", "4a", 0, 0, 0], ["As", "4c", 0.25, 0.25, 0.25]], "relaxed_in": "r²SCAN", "starting_structure": "a measured one from the Crystallography Open Database"}, "ground_state": {"method": "r²SCAN", "program": "dft", "energy_above_hull_meV_per_atom": 0, "band_gap_eV": 1.81, "magnetic_order": "none"}, "notes_on_the_results": {"notes": ["With 2% less and more volume (steps of 0.02 in ln V), and the shape and atoms relaxed, the pressure changes by +1.58 and −1.45 GPa, which is a bulk modulus of 75.9 GPa.", "The r²SCAN gap changes by −30 meV when squeezed and by +29 meV when stretched, so dE/d ln V is 1.48 eV and dE/dP is −19.5 meV per GPa.", "The least direct gap changes by +172 meV when squeezed and by −170 meV when stretched, so its dE/d ln V is −8.55 eV and its dE/dP is 112.6 meV per GPa."]}, "run_times": {"this_property": ["r²SCAN relaxation in a fixed cell, 3 runs (2 atoms, 9×9×9 k-mesh, 1 step): 3 to 4 s each on 4 vCPUs, summing to 11 s.", "r²SCAN single point with band energies, 3 runs (2 atoms, 6×6×6 k-mesh, bands at 33 k-points): 1 to 2 s each on 4 vCPUs (AMD EPYC), summing to 5 s.", "Together these used 64 vCPU-seconds."]}}